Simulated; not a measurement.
{"formula": "AgInTe2", "space_group": "P-4m2", "property": "relaxed structure and formation energy", "method": {"name": "r²SCAN+rVV10", "program": "dft", "known_error": "On compounds with a large volume per atom in our tests, it missed measured formation enthalpies by 0.06 eV per atom and volumes by 1.7% on average. Its competing phases and elements may have used any of our builds. Put on one zero, their energies agreed within 0.13 meV per atom in nine of ten, but about one magnetic run in fifty ended in another state."}, "notes": ["A learned potential took the relaxation's first steps, and DFT finished it. No distortion of lower symmetry was looked for, except any that an order of spins or orbitals brings, so the crystal may be unstable against one.", "The values with spin–orbit coupling rest on a further run, with no atom moved. All the others leave it out.", "The hull is built from a list of measured and predicted phases of these elements, in the same method. Most of those were relaxed by a learned potential and then loosely by DFT, which in a few left the potential's cell as it was.", "In our tests the cohesive energies of 22 transition metals missed by 0.4 eV per atom on average, and a compound carries its elements' errors in proportion.", "The formation energy is relative to fcc Ag, fcc In and trigonal Te.", "The relaxed crystal is itself among the listed phases, one from the Materials Project.", "Its two gaps alone don't show whether spin–orbit coupling has inverted the bands.", "r²SCAN+rVV10 puts Cu's and Ag's filled d levels too high, so such a compound's gap is typically 0.6 to 1.1 eV too narrow, and can close.", "With spin–orbit coupling a gap in r²SCAN+rVV10 is usually too narrow, unless the bands are inverted, so it needn't be nearer the real one than the gap without."], "caution": "Some of these results are doubtful; see the notes after them.", "structure": {"cell": {"a": 4.518, "c": 6.544}, "sites": [["Ag", "1a", 0, 0, 0], ["In", "1c", 0.5, 0.5, 0.5], ["Te", "2g", 0, 0.5, 0.2431]], "relaxed_in": "r²SCAN+rVV10", "before_relaxation": {"source": "a calculated one from the Alexandria database", "space_group": "P-4m2", "cell": {"a": 4.599, "c": 6.608}, "sites": [["Ag", "1a", 0, 0, 0], ["In", "1c", 0.5, 0.5, 0.5], ["Te", "2g", 0, 0.5, 0.2417]]}}, "values": {"formation_energy_eV_per_atom": -0.315, "energy_above_hull_meV_per_atom": 10, "cohesive_energy_eV_per_atom": 3.02, "band_gap_eV": 0.26, "gap_is_direct": true, "least_direct_gap_eV": 0.26, "density_g_per_cm3": 5.94, "volume_Å3_per_atom": 33.4, "magnetic_order": "none", "formation_energy_with_spin_orbit_eV_per_atom": -0.309, "band_gap_with_spin_orbit_eV": 0.07, "least_direct_gap_with_spin_orbit_eV": 0.07, "dimensions_of_bonding": 3, "is_polar": false, "nearest_neighbours_Å": {"Ag–Te": 2.76, "In–Te": 2.82}, "neighbours": {"Ag": "4 Te at 2.76 Å [AgTe₄ tetrahedron]", "In": "4 Te at 2.82 Å [InTe₄ tetrahedron]", "Te": "2 Ag at 2.76 Å and 2 In at 2.82 Å"}, "lowest_mixture_of_other_formulas": [{"formula": "AgIn5Te8", "space_group": "C2", "share_of_atoms": 0.7, "formation_energy_eV_per_atom": -0.401, "structure_is_from": "the Materials Project"}, {"formula": "Ag2Te", "space_group": "P2_1/c", "share_of_atoms": 0.3, "formation_energy_eV_per_atom": -0.081, "structure_is_from": "the Materials Project"}], "energy_above_that_mixture_meV_per_atom": -10}, "measured": ["Measured on AgInTe2 (I-42d): band gap 1.03 eV.", "Measured on AgInTe2 (I-42d): band gap 1.04 eV.", "Measured on AgInTe2 (chalcopyrite, I-42d): band gap 0.96 eV.", "Measured on AgInTe2 (I-42d): cohesive energy 2.68 eV per atom (heat of atomization).", "Measured on AgInTe2 (chalcopyrite, I-42d): density 6.12 g/cm³ (X-ray).", "Measured on AgInTe2 (I-42d): formation enthalpy -123 kJ/mol, or -0.3187 eV/atom.", "Measured on AgInTe2 (I-42d): formation enthalpy -0.3187 eV/atom.", "Measured on AgInTe2 (I-42d): smallest direct gap 1.12 eV (300 K, absorption).", "Measured on InAgTe2 (I-42d): volume 33.02 Å³/atom (diffraction)."], "notes_on_the_results": {"notes": ["With a gap as narrow as this crystal's, r²SCAN+rVV10 can put the wrong valley lowest, as it does in Ge.", "Through its 4 Te, Ag shares corners with 4 Ag (Ag–Te–Ag 110°) and 8 In. Through its 4 Te, In shares corners with 8 Ag and 4 In (In–Te–In 107°).", "The crystal lies 10 meV per atom above another structure of this formula, a measured one (COD 1509412) in space group I-42d. That structure has a formation energy of −0.325 eV per atom and 33.5 Å³ per atom, and is listed with 8 atoms in its primitive cell. On its own mesh of k-points, that structure's gap is 0.6 eV in r²SCAN+rVV10 (a full calculation, which looks between those k-points, may find it up to 1 eV narrower, or closed).", "No moments survive from a start with parallel spins.", "The band gap is direct, at Γ."]}, "run_times": {"relaxation_and_ground_state": ["The learned potential PET-MAD, first guess at the structure, which DFT may not use (4 atoms): 14 s on 4 vCPUs (Intel Xeon).", "r²SCAN+rVV10 single point, 5 runs (4 atoms): from 5 s (96 k-points) to 12 s (256 k-points) on 4 vCPUs, summing to 40 s.", "r²SCAN+rVV10 relaxation (4 atoms, 150 k-points, 5 steps): 16 s on 4 vCPUs (AMD EPYC).", "r²SCAN+rVV10 single point with band energies, 3 runs (4 atoms, 245 k-points): from 7 s (bands at 3 k-points) to 17 s (bands at 108 k-points) on 4 vCPUs (Intel Xeon), summing to 33 s.", "r²SCAN+rVV10+SOC single point with band energies (4 atoms, 96 k-points, bands at 11 k-points): 11 s on 4 vCPUs (Intel Xeon).", "r²SCAN+rVV10+SOC single point with band energies (4 atoms, 96 k-points, with a search for the band edges over many further k-points): 7 s on 16 vCPUs (AMD EPYC).", "Together these used 9.5 vCPU-minutes."]}}